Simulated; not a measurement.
{"formula": "Sr2ZnBiP", "space_group": "P2_1/m", "property": "Seebeck coefficient against doping and temperature", "of": {"carriers": "electrons"}, "method": {"name": "Boltzmann equation at a constant relaxation time, on r²SCAN's bands with spin–orbit coupling and without rVV10", "program": "The DFT code and BoltzTraP2 26.3.1", "known_error": "In our tests on 18 doped crystals with gaps under 1 eV in r²SCAN, it missed 76 measured coefficients by 24 μV/K in the median, and nine in ten by under 100. Our checks add no k-points between the lines that a note describes, so a value can occasionally be off by several times what they show, above all where many bands cross near an edge, as in a supercell."}, "notes": ["The undoped values hang on the gap, and the coefficient above all on the assumption that electrons and holes have the same relaxation time. At 300 K they hold only for a perfect crystal, since a real one's defects can outnumber so few carriers.", "Each mass is that of one parabolic band with as many electrons and the same conductivity or Seebeck coefficient. Those are of the electrons alone, and count the undoped crystal's own among them.", "The values without an axis are for grains of all orientations side by side. In so low a symmetry the axes are the conductivity's principal ones, which are found anew at each doping and temperature.", "While one sign of carrier conducts, the coefficient depends on how the relaxation time changes with energy, and not on its length. The second set of values has scattering in proportion to the density of states, which in doped crystals missed measurements by more, nearly always falling short, and sometimes had the wrong sign.", "The highest power factor is sought among the dopings of 10¹⁷ to 10²¹ per cm³ that give the coefficient the carriers' own sign, and leave the Fermi level within 0.5 eV of the gap.", "Doping only moves the Fermi level in the static crystal's bands, which is crude at 10²¹ per cm³. Phonon drag and polarons are left out, and whether the crystal can be so doped or so heated isn't calculated.", "The remaining notes are on the crystal's structure and ground state.", "Without spin–orbit coupling, the gap in r²SCAN+rVV10 of a compound of Pb, Bi or Po can be far wider than the real one, as it is in PbTe and Bi₂Te₃.", "With spin–orbit coupling a gap in r²SCAN+rVV10 is usually too narrow, so it needn't be nearer the real one than the gap without."], "caution": "Some of these results are doubtful; see the notes after them.", "values": {"net_doping_per_cm3": [1e+18, 1e+19, 1e+20, 1e+21], "seebeck_coefficient_microvolt_per_K": {"300 K": [-566, -369, -182, -52], "600 K": [-121, -446, -266, -101], "900 K": [138, -127, -308, -138]}, "seebeck_coefficient_with_scattering_by_density_of_states_microvolt_per_K": {"300 K": [-512, -315, -131, -17], "600 K": [398, -212, -206, -62], "900 K": [263, 277, -151, -101]}, "seebeck_coefficient_by_axis_microvolt_per_K": {"best conducting": {"300 K": [-572, -375, -190, -69], "600 K": [35, -454, -286, -124], "900 K": [203, -33, -328, -161]}, "second": {"300 K": [-562, -365, -177, -35], "600 K": [-418, -440, -249, -74], "900 K": [-117, -330, -289, -108]}, "third": {"300 K": [-562, -364, -177, -34], "600 K": [-258, -437, -249, -73], "900 K": [62, -199, -286, -107]}}, "conductivity_over_relaxation_time_1e18_per_ohm_m_s": {"300 K": [0.041, 0.41, 3.9, 27], "600 K": [0.074, 0.34, 3.2, 25], "900 K": [0.64, 0.57, 2.8, 23]}, "conductivity_over_relaxation_time_by_axis_1e18_per_ohm_m_s": {"best conducting": {"300 K": [0.051, 0.51, 5.0, 41], "600 K": [0.13, 0.47, 4.5, 41], "900 K": [1.4, 1.1, 4.3, 40]}, "second": {"300 K": [0.048, 0.48, 4.6, 28], "600 K": [0.056, 0.37, 3.5, 23], "900 K": [0.29, 0.4, 2.7, 20]}, "third": {"300 K": [0.024, 0.23, 2.2, 13], "600 K": [0.032, 0.18, 1.7, 11], "900 K": [0.23, 0.24, 1.3, 9.6]}}, "undoped_seebeck_coefficient_microvolt_per_K": {"300 K": 460, "600 K": 235, "900 K": 161}, "undoped_seebeck_coefficient_with_scattering_by_density_of_states_microvolt_per_K": {"300 K": 762, "600 K": 383, "900 K": 257}, "undoped_seebeck_coefficient_by_axis_microvolt_per_K": {"best conducting": {"300 K": 623, "600 K": 322, "900 K": 219}, "second": {"300 K": -66, "600 K": -87, "900 K": -80}, "third": {"300 K": 218, "600 K": 124, "900 K": 89}}, "undoped_conductivity_over_relaxation_time_1e18_per_ohm_m_s": {"300 K": 0.00041, "600 K": 0.092, "900 K": 0.68}, "undoped_conductivity_over_relaxation_time_by_axis_1e18_per_ohm_m_s": {"best conducting": {"300 K": 0.00088, "600 K": 0.2, "900 K": 1.5}, "second": {"300 K": 0.00021, "600 K": 0.043, "900 K": 0.29}, "third": {"300 K": 0.00014, "600 K": 0.033, "900 K": 0.24}}, "undoped_carriers_of_each_sign_per_cm3": {"300 K": 2000000000000000.0, "600 K": 5.5e+17, "900 K": 4.9e+18}, "fermi_level_above_the_conduction_band_bottom_eV": {"300 K": [-0.11, -0.05, 0.03, 0.16], "600 K": [-0.26, -0.15, -0.03, 0.15], "900 K": [-0.33, -0.27, -0.1, 0.12]}, "conductivity_mass_in_electron_masses": {"300 K": [0.69, 0.69, 0.72, 1.0], "600 K": [0.84, 0.84, 0.87, 1.1], "900 K": [1.0, 1.0, 1.0, 1.2]}, "seebeck_mass_in_electron_masses": {"300 K": [1.8, 1.8, 1.8, 1.7], "600 K": [1.8, 1.8, 1.8, 1.8], "900 K": [1.8, 1.8, 1.8, 1.8]}, "highest_power_factor_over_relaxation_time_1e10_W_per_m_K2_s": {"300 K": 14, "600 K": 30, "900 K": 46}, "doping_at_that_power_factor_per_cm3": {"300 K": 2e+20, "600 K": 4e+20, "900 K": 7e+20}, "seebeck_coefficient_at_that_power_factor_microvolt_per_K": {"300 K": -147, "600 K": -160, "900 K": -162}, "gap_of_these_bands_eV": 0.46}, "structure": {"cell": {"a": 7.585, "b": 4.484, "c": 9.378, "beta": 106.74}, "sites": [["Sr", "2e", 0.1946, 0.25, 0.3932], ["Sr", "2e", 0.2259, 0.25, 0.9733], ["Zn", "2e", 0.5191, 0.25, 0.74], ["Bi", "2e", 0.6938, 0.25, 0.3014], ["P", "2e", 0.8286, 0.25, 0.8235]], "relaxed_in": "r²SCAN+rVV10", "starting_structure": "a calculated one from the Alexandria database"}, "ground_state": {"method": "r²SCAN+rVV10", "program": "dft", "energy_above_hull_meV_per_atom": 3, "magnetic_order": "none"}, "notes_on_the_results": {"notes": ["The undoped crystal's own electrons and holes change the coefficient by 10 μV/K or more up to 10¹⁹ per cm³ at 600 K and up to 10¹⁹ at 900 K, and the second set's often at heavier doping and lower temperature too. Those values, of which some even have their sign reversed, hang on the gap, and on giving electrons and holes the same relaxation time. r²SCAN usually makes a gap too narrow.", "The bands have a gap of 0.46 eV, against a gap of 0.60 eV without spin–orbit coupling.", "Within 0.3 eV of their bottom, the conduction bands have minima at a point near k = (0.3, 0.49, −0.17) (2 valleys, shared by 2 bands), at Γ (one valley, 0.16 eV higher) and at Γ (one valley, 0.24 eV higher). Here k is in the reciprocal axes of the conventional cell. Valleys with a barrier of under 15 meV between them count as one. Where two bands cross, the interpolation can make the crossing look like a valley.", "The sums count the calculated bands' states within 1.2 eV of the band edges, with BoltzTraP2's limit on the Fermi function's argument (fd._FD_XMAX) set to 60. For the second set, our script finds the mean squared velocity at each energy in bins of 0.005 meV, on up to eight randomly shifted k-meshes.", "BoltzTraP2 interpolated the bands from 1,797 k-points that symmetry leaves distinct, and misses further points near the edges by about 1 meV. The crystal's lattice planes lie up to 9.0 Å apart, so each k-point near a band edge was put on a line of 16 across the zone, at right angles to those planes. As a check, the sums were repeated with lines of half as many, and with a Fourier series that is smoother from one line to the next, each time with other random shifts. That changes the given tables of Seebeck coefficients and conductivities by 5% or less, with a coefficient's size taken as at least 86 μV/K and at most 500."]}, "run_times": {"this_property": ["r²SCAN single point, 2 runs (10 atoms): 10 s (36 k-points) and 22 s (120 k-points) on 4 vCPUs (AMD EPYC).", "r²SCAN single point with band energies (10 atoms, 72 k-points, bands at 134 k-points): 13 s on 16 vCPUs (AMD EPYC).", "r²SCAN single point with band energies, 2 runs (10 atoms, 72 k-points): 16 s (bands at 16 k-points) and 16 s (bands at 15 k-points) on 4 vCPUs (AMD EPYC).", "r²SCAN+SOC single point with band energies, 4 runs (10 atoms, 60 k-points): from 23 s (bands at 39 k-points) to 63 s (bands at 169 k-points) on 16 vCPUs, summing to 2.9 min.", "r²SCAN+SOC single point with band energies, 6 runs (10 atoms, 60 k-points): from 92 s (bands at 230 k-points) to 2.8 min (bands at 231 k-points) on 16 vCPUs (Intel Xeon), summing to 13 min.", "BoltzTraP2, band interpolation and Boltzmann transport, 3 runs (10 atoms, 8 bands): from 50 s (988 irreducible k-points) to 83 s (1,797 irreducible k-points) on 4 vCPUs, summing to 3.2 min.", "BoltzTraP2, band interpolation and search for valleys (10 atoms, 8 bands, 420 irreducible k-points): 13 s on 4 vCPUs (AMD EPYC).", "Together these used 4.5 vCPU-hours."]}}